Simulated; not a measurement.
{"formula": "SrCa6Ag2", "space_group": "C2/m", "property": "electric field gradients and quadrupole couplings", "method": {"name": "r²SCAN", "program": "dft", "known_error": "In our tests on 74 crystals, 83 quadrupole couplings of various elements lay typically 10% from the measured ones, and within 25% four times in five, though small ones can be far off."}, "notes": ["The gradients are for atoms at rest. Vzz is the tensor's principal value of largest size. A coupling is the size of eQVzz/h, for the isotope's tabulated quadrupole moment Q (Stone, IAEA, INDC(NDS)-0833, 2021). A site's number counts its element's sites in the structure's order."], "caution": "Some of these results are doubtful; see the notes after them.", "values": {"sites": {"Sr": {"Vzz_1e21_V_per_m2": -1.91, "asymmetry": 0.43, "isotope": "87Sr", "quadrupole_coupling_size_MHz": 14.1, "highest_NQR_line_MHz": 2.31}, "Ca1": {"Vzz_1e21_V_per_m2": 0.4, "asymmetry": 0.19, "Vzz_axis": "at 83° to its shortest bond (to Ag)", "isotope": "43Ca", "quadrupole_coupling_size_MHz": 0.394, "highest_NQR_line_MHz": 0.084}, "Ca2": {"Vzz_1e21_V_per_m2": 1.16, "asymmetry": 0.05, "Vzz_axis": "at 86° to its shortest bond (to Ag)", "isotope": "43Ca", "quadrupole_coupling_size_MHz": 1.15, "highest_NQR_line_MHz": 0.246}, "Ca3": {"Vzz_1e21_V_per_m2": 1.62, "asymmetry": 0.14, "Vzz_axis": "at 90° to its shortest bond (to Ag)", "isotope": "43Ca", "quadrupole_coupling_size_MHz": 1.59, "highest_NQR_line_MHz": 0.341}, "Ag": {"Vzz_1e21_V_per_m2": 3.13, "asymmetry": 0.47}}}, "structure": {"cell": {"a": 13.42, "b": 4.132, "c": 12.413, "beta": 106.47}, "sites": [["Sr", "2a", 0, 0, 0], ["Ca", "4i", 0.1552, 0, 0.5501], ["Ca", "4i", 0.2412, 0, 0.8603], ["Ca", "4i", 0.485, 0, 0.7139], ["Ag", "4i", 0.1915, 0, 0.2954]], "relaxed_in": "r²SCAN", "starting_structure": "a calculated one from the Alexandria database"}, "ground_state": {"method": "r²SCAN", "program": "dft", "energy_above_hull_meV_per_atom": 17, "magnetic_order": "none"}, "notes_on_the_results": {"notes": ["At Ca1, a coarser mesh of k-points changes the gradient by 6%.", "At Sr and Ag, a coarser mesh of k-points may change the gradient by up to a quarter, or by 0.04 × 10²¹ V/m² where it is small."]}, "run_times": {"this_property": ["r²SCAN single point with electric field gradients, 2 runs (9 atoms): 21 s (735 k-points) and 32 s (1,280 k-points) on 16 vCPUs (AMD EPYC)."]}}